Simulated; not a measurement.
{"formula": "Pd4Sn3", "space_group": "I4/mmm", "property": "optical response and colour of a metal", "method": {"name": "r²SCAN", "program": "dft", "known_error": "In our tests on 21 metals, its reflectance near 633 nm missed the measured one by 4 percentage points in the median, but by 19 to 28 in copper, TiN and AuAl₂, and in an earlier test by 38 in VN."}, "notes": ["The spectrum is that of independent particles, without local fields or spin–orbit coupling. The free electrons' damping isn't calculated, but taken as 0.1 eV. The transitions between bands are smeared by 0.1 eV, and their lifetimes, which would smooth peaks and dips, are left out.", "A reflectance is a flat surface's at normal incidence, and the colour is that of its mirror reflection in daylight. They and ε are means over polarisations. The film is free-standing and has that mean ε, and the sunlight is AM1.5G. The sphere is far smaller than the wavelength, and a value for a range is a mean over photon energy.", "The lowest plasmon is taken as the first energy at which ε₁ rises through zero with an ε₂ under 2, or under 5 if that zero is sharp. The strongest peak of energy loss can lie far higher. Over 8 eV ε₁ often grazes zero, so the plasmon can be many eV wide, and another zero could have counted. Its energy hasn't been tested against measurement."], "values": {"unscreened_plasma_energy_of_free_electrons_eV": 5.74, "least_unscreened_plasma_energy_over_polarisations_eV": 3.54, "polarisation_of_plasmon_and_onset": "across c", "lowest_plasmon_eV": 10.7, "interband_onset_eV": null, "reflectance_percent": {"450 nm": 49, "550 nm": 65, "633 nm": 70, "650 nm": 70}, "permittivity_at_633_nm": {"ε1": -13, "ε2": 17}, "interband_ε2": {"0.5 eV": 76, "0.75 eV": 50, "1 eV": 36, "1.25 eV": 30, "1.5 eV": 28, "2 eV": 15, "3 eV": 8.7, "5 eV": 9.3}, "plasmonic_quality_−ε1/ε2_at_633_nm": 0.81, "colour_CIELAB": {"L*": 85, "a*": -1, "b*": 14, "C*": 14}, "sunlight_absorbed_by_an_opaque_piece_percent": 32, "daylight_through_a_10_nm_film_percent": 31, "width_of_hyperbolic_range_eV": 0.0, "absorption_of_a_small_sphere_in_water_um2_per_um3": {"400 to 700 nm": 22, "700 to 1350 nm": 3.7}, "mean_interband_ε2_from_800_to_2500_nm": 41}, "structure": {"cell": {"a": 3.485, "c": 20.645}, "sites": [["Pd", "4e", 0, 0, 0.2891], ["Pd", "4e", 0, 0, 0.4304], ["Sn", "2a", 0, 0, 0], ["Sn", "4e", 0, 0, 0.1537]], "relaxed_in": "r²SCAN", "starting_structure": "a calculated one from the Alexandria database"}, "ground_state": {"method": "r²SCAN", "program": "dft", "energy_above_hull_meV_per_atom": 124, "magnetic_order": "none"}, "notes_on_the_results": {"notes": ["The free electrons' plasma energy is 5.74 eV (6.6 across c and 3.5 along c). The plasmon is given for light polarised across c, where the crystal conducts best. That polarisation's ε₁ first rises through zero at 4.34 eV, but with an ε₂ of 7.7 that is too damped to count as a plasmon. The lowest zero that is sharp, or has little loss, is the plasmon at 10.70 eV.", "For light polarised across c, the ε₂ of the transitions between bands is already over 1 at 0.3 eV, the lowest energy that is looked at, so no onset is given. A clear window, in which it stays under 1 just above the plasmon, is looked for only where the plasmon lies under 5 eV.", "At 633 nm, depending on the polarisation, it reflects 72% across c and 66% along c, a contrast of 6 points.", "The absorption of a small sphere of it in water has no strong, clear peak between 0.5 and 5 eV, but rises to 55 μm² per μm³ by 5 eV. The sphere's plasmon needs ε₁ near −3.5 and a small ε₂.", "From 2.73 eV to 4.34 eV, ε₁ is negative for one polarisation and positive for another, and that is the widest of several such stretches. But to count as hyperbolic it has to be larger in size than ε₂ in both, and no such range is 0.05 eV wide. Within that stretch it comes nearest at 2.92 eV, where ε is −3.2 + 8.1i across c and 1.7 + 9.7i along c."]}, "run_times": {"this_property": ["r²SCAN single point with independent-particle optics (7 atoms, 675 k-points, 116 bands, k·p interpolation between the k-points): 2.3 min on 4 vCPUs (Intel Xeon)."]}}